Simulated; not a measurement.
{"formula": "HfZrO4", "space_group": "P2_1", "property": "a dopant's or impurity's charge states, levels and formation energy", "of": {"defect": "C on Zr's site"}, "series": ["Guests on Zr's site in HfZrO4 (P2_1)", "C on Zr's site in different crystals"], "results": {"r²SCAN": {"method": {"name": "r²SCAN supercell at one k-point, searched from several starting structures in PBEsol, corrected for its size, and set against HSE06's band edges, with the energies of the states that are stable or nearly so from a larger supercell of 192 atoms", "program": "VASP 6.6.1 for the supercells and the alignment of the band edges, and our DFT code for the host's permittivities, gap in HSE06 and competing phases, with our own scripts for the search, the relaxations and the size correction", "known_error": "As it's run here, against 16 measured levels of s and p elements on a site (12 in Si or Ge), this method was 0.09 eV off on average, or 7% of the gap (34% at worst), where guessing mid-gap is 31% off. That passed our mark. It gave no value for 2 more. The tests of the method as it's run here weren't blind: the calculation, and our rules for which values count, were refined after results on those cases had been seen, though nothing was fitted to them. Localised holes have come out as much as 0.8 eV too deep, which for Zn in Ga₂O₃ was 108% of the measured depth. Formation energies were checked only for 8 interstitial 3d metals in Si, and were 0.43 eV (16%) from measured ones on average, and mostly too low.", "formation_energies": "They are VASP's, all lowered by 0.20 eV, which is our DFT code's difference from it on single points at a charge of 0, each with its own elements. That is because VASP's PAW files here are lighter. At a charge of −3 the shifted energy still lies about 0.21 eV below our DFT code's."}, "values": {"host_band_gap_in_HSE06_eV": 5.71, "stable_charges": [4, 3, 1, 0, -2, -3, -4], "further_charges_may_be_stable": true, "transition_levels": [{"charges": "+4/+3", "above_valence_band_eV": 0.62, "below_conduction_band_eV": 5.08}, {"charges": "+3/+1", "above_valence_band_eV": null, "below_conduction_band_eV": null}, {"charges": "+1/0", "rests_on": "the carrier's orbital in the distorted cell without it, which avoids self-interaction", "above_valence_band_eV": 0.99, "below_conduction_band_eV": 4.72, "kind": "hole localised at the defect"}, {"charges": "0/-2", "above_valence_band_eV": 4.02, "below_conduction_band_eV": 1.69}, {"charges": "-2/-3", "above_valence_band_eV": 4.77, "below_conduction_band_eV": 0.94}, {"charges": "-3/-4", "above_valence_band_eV": 5.31, "below_conduction_band_eV": 0.39}], "formation_energy_with_fermi_level_at_valence_band_top_eV": {"+4": -0.75, "+3": -0.13, "+2": 0.54, "+1": 1.12, "0": 2.11, "-1": 6.87, "-2": 10.15, "-3": 14.92, "-4": 20.24}, "formation_energy_with_fermi_level_in_mid_gap_eV": 2.11, "growth_for_these_energies": {"favours_the_defect": "most", "chemical_potentials_from_elements_at_0_K_eV": {"C": -1.89, "Zr": -9.04}, "in_equilibrium_with": ["the phases into which the crystal would decompose, in its place", "solid CO₂ from the Materials Project", "solid ZrO₂ from the Materials Project"]}, "unpaired_electrons": {"+4": 0, "+3": 1, "+1": 1, "0": 0, "-2": 0, "-3": 1, "-4": 0}, "capture_of_a_carrier": {"charge_before": 1, "captures": "electron", "zero_phonon_line_eV": 4.72, "relaxation_energy_eV": 1.17, "mean_phonon_energy_meV": 58, "huang_rhys_factor": 20.3, "classical_barrier_to_nonradiative_capture_eV": 2.69, "emission_peak_if_radiative_eV": 3.55, "emission_width_at_300_K_eV": 0.68}}, "bader_charges": {"method": "Bader's partition of r²SCAN's density in our DFT code, on VASP's structures and spins, in units of e. They are usually much smaller than formal charges.", "by_the_cell's_charge": {"+4": {"guest": 2.34, "atom_that_it_replaces": 2.69, "nearest_neighbours": [{"element": "O", "count": 3, "mean_charge": -1.3, "in_the_perfect_crystal": -1.36}]}, "+3": {"guest": 2.31, "atom_that_it_replaces": 2.69, "nearest_neighbours": [{"element": "O", "count": 3, "mean_charge": -1.28, "in_the_perfect_crystal": -1.35}]}, "0": {"guest": 2.32, "atom_that_it_replaces": 2.69, "nearest_neighbours": [{"element": "O", "count": 3, "mean_charge": -1.29, "in_the_perfect_crystal": -1.35}]}, "−2": {"guest": 1.21, "atom_that_it_replaces": 2.69, "nearest_neighbours": [{"element": "O", "count": 2, "mean_charge": -1.31, "in_the_perfect_crystal": -1.35}]}, "−3": {"guest": 0.62, "atom_that_it_replaces": 2.69, "nearest_neighbours": [{"element": "O", "count": 2, "mean_charge": -1.29, "in_the_perfect_crystal": -1.35}]}, "−4": {"guest": 0.24, "atom_that_it_replaces": 2.69, "nearest_neighbours": [{"element": "O", "count": 2, "mean_charge": -1.25, "in_the_perfect_crystal": -1.35}]}}}, "second_code": {"method": "Our DFT code repeated the stable states in r²SCAN as single points on VASP's structures and spins, with its own PAW files and its own energies of the elements. It then searched each for a lower electronic state, with the spin free and the atoms held. The structures, the band edges, any change in a larger supercell and any hydrogen-like estimate are taken from the first calculation, so those aren't checked. For a localised carrier only the closed shell at its structure was repeated, since its energy is taken from that.", "levels_above_valence_band": {"(+4/+3)": {"VASP_eV": 0.62, "dft_eV": 0.62, "difference_as_percent_of_the_gap": -0.1}, "(+1/0)": {"VASP_eV": 0.99, "dft_eV": 0.99, "difference_as_percent_of_the_gap": 0.0}, "(0/−2)": {"VASP_eV": 4.02, "dft_eV": 4.09, "difference_as_percent_of_the_gap": 1.3}, "(−2/−3)": {"VASP_eV": 4.77, "dft_eV": 4.83, "difference_as_percent_of_the_gap": 1.1}, "(−3/−4)": {"VASP_eV": 5.31, "dft_eV": 5.24, "difference_as_percent_of_the_gap": -1.2}}, "formation_energy_from_the_elements_in_mid_gap": {"VASP_eV": 9.47, "dft_eV": 9.27, "difference_as_percent": -2.1}, "search_by_charge": {"+4": "It found no state more than 0.05 eV lower.", "+3": "It found no state more than 0.05 eV lower.", "0": "It found no state more than 0.05 eV lower.", "−2": "It found no state more than 0.05 eV lower.", "−3": "It found no state more than 0.05 eV lower.", "−4": "It found no state more than 0.05 eV lower."}}, "g0w0": {"method": "Our DFT code ran G₀W₀ from r²SCAN, without spin–orbit coupling, on the host's own cell, with a k-mesh of 3×3×3, and on the defect's closed shells, with the supercell's 96 sites and one k-point. A closed shell's quasiparticle gives the level with the atoms held, and our own code corrects that for the cell's size, taking its charge as a point. VASP's energy of the relaxation that follows is added where an electron leaves, and subtracted where one arrives. A level that takes several electrons at once is the mean of its steps. These levels weren't converged in the cell's size or checked against measurements, and a d or f level can depend strongly on the functional from which G₀W₀ starts.", "host's_gap_eV": 6.01, "levels": {"(+4/+3)": {"r²SCAN's_level_as_percent_of_HSE06's_gap": 11, "G₀W₀'s_level_above_its_valence_band_eV": 1.1, "as_percent_of_its_gap": 18, "steps": [{"from_charge": 4, "to_charge": 3, "G₀W₀'s_level_with_the_atoms_held_eV": 4.88, "r²SCAN's_relaxation_energy_eV": 3.64, "change_in_a_larger_supercell_eV": -0.14}]}, "(0/−2)": {"r²SCAN's_level_as_percent_of_HSE06's_gap": 70, "G₀W₀'s_level_above_its_valence_band_eV": 4.21, "as_percent_of_its_gap": 70, "steps": [{"from_charge": 0, "to_charge": -1, "G₀W₀'s_level_with_the_atoms_held_eV": 5.91, "r²SCAN's_relaxation_energy_eV": 0.69, "change_in_a_larger_supercell_eV": 0.01}, {"from_charge": -2, "to_charge": -1, "G₀W₀'s_level_with_the_atoms_held_eV": 1.12, "r²SCAN's_relaxation_energy_eV": 1.99, "change_in_a_larger_supercell_eV": 0.09}]}, "(−2/−3)": {"r²SCAN's_level_as_percent_of_HSE06's_gap": 84, "G₀W₀'s_level_above_its_valence_band_eV": 5.31, "as_percent_of_its_gap": 88, "steps": [{"from_charge": -2, "to_charge": -3, "G₀W₀'s_level_with_the_atoms_held_eV": 6.31, "r²SCAN's_relaxation_energy_eV": 1.03, "change_in_a_larger_supercell_eV": 0.03}]}, "(−3/−4)": {"r²SCAN's_level_as_percent_of_HSE06's_gap": 93, "G₀W₀'s_level_above_its_valence_band_eV": 5.42, "as_percent_of_its_gap": 90, "steps": [{"from_charge": -4, "to_charge": -3, "G₀W₀'s_level_with_the_atoms_held_eV": 3.84, "r²SCAN's_relaxation_energy_eV": 1.45, "change_in_a_larger_supercell_eV": 0.13}]}}}}, "HSE06": {"method": {"name": "HSE06 supercell at one k-point, with the atoms relaxed from where r²SCAN left them after a search in PBEsol, and corrected for its size, with r²SCAN's changes of energy in a larger supercell of 192 atoms", "program": "Our DFT code, after the semilocal runs in VASP 6.6.1, with our own scripts for the search, the relaxations and the size correction", "known_error": "As it's run here, against 18 measured levels of s and p elements on a site (13 in Si or Ge), this method was 0.08 eV off on average, or 9% of the gap (36% at worst), and mostly too high, where guessing mid-gap is 32% off. That passed our mark. The tests of the method as it's run here weren't blind: the calculation, and our rules for which values count, were refined after results on those cases had been seen, though nothing was fitted to them. It usually binds a localised hole less deeply than the study in r²SCAN does."}, "values": {"host_band_gap_eV": 5.74, "stable_charges": [4, 2, 0, -2, -3, -4], "further_charges_may_be_stable": true, "transition_levels": [{"charges": "+4/+2", "above_valence_band_eV": 0.75, "below_conduction_band_eV": 4.99}, {"charges": "+2/0", "above_valence_band_eV": 0.95, "below_conduction_band_eV": 4.78}, {"charges": "0/-2", "above_valence_band_eV": 4.27, "below_conduction_band_eV": 1.47}, {"charges": "-2/-3", "above_valence_band_eV": 5.06, "below_conduction_band_eV": 0.68}, {"charges": "-3/-4", "above_valence_band_eV": 5.22, "below_conduction_band_eV": 0.51}]}}, "DD-RSH-CAM": {"method": {"name": "DD-RSH-CAM supercell at one k-point, with the atoms relaxed from where r²SCAN left them after a search in PBEsol, and corrected for its size, with r²SCAN's changes of energy in a larger supercell of 192 atoms", "program": "Our DFT code, after the semilocal runs in VASP 6.6.1, with our own scripts for the search, the relaxations and the size correction", "known_error": "As it's run here, against 16 measured levels of s and p elements on a site (13 in Si or Ge), this method was 0.10 eV off on average, or 10% of the gap (42% at worst), and mostly too high, where guessing mid-gap is 31% off. That passed our mark. It gave no value for 2 more. The tests of the method as it's run here weren't blind: the calculation, and our rules for which values count, were refined after results on those cases had been seen, though nothing was fitted to them. Localised holes have come out over 1 eV too deep, which for Li in MgO is over 150% of the measured depth."}, "values": {"host_band_gap_eV": 6.72, "stable_charges": [3, 2, 1, 0, -2, -3, -4], "further_charges_may_be_stable": true, "transition_levels": [{"charges": "+3/+2", "above_valence_band_eV": 1.47, "below_conduction_band_eV": 5.25}, {"charges": "+2/+1", "above_valence_band_eV": 1.64, "below_conduction_band_eV": 5.08}, {"charges": "+1/0", "above_valence_band_eV": 1.68, "below_conduction_band_eV": 5.04}, {"charges": "0/-2", "above_valence_band_eV": 5.02, "below_conduction_band_eV": 1.7}, {"charges": "-2/-3", "above_valence_band_eV": 5.77, "below_conduction_band_eV": 0.95}, {"charges": "-3/-4", "above_valence_band_eV": 5.95, "below_conduction_band_eV": 0.77}], "capture_of_a_carrier": {"charge_before": 1, "captures": "electron", "zero_phonon_line_eV": 5.04, "relaxation_energy_eV": 1.48, "mean_phonon_energy_meV": 55, "huang_rhys_factor": 26.8, "classical_barrier_to_nonradiative_capture_eV": 2.16, "emission_peak_if_radiative_eV": 3.57, "emission_width_at_300_K_eV": 0.76}}}}, "formation_energy_from_the_elements_in_mid_gap": {"about": "The guest comes from its element at 0 K, and any atom that it replaces returns to its own, so no compound limits their chemical potentials. The Fermi level is in the middle of HSE06's gap, and each method has its own lowest charge there. The elements have r²SCAN's structures and magnetic orders in each method, but for weak moments and moves worth under 0.05 eV, and any change that r²SCAN found in a larger supercell is added in each. Unless it's noted otherwise, the r²SCAN and rev-vdW-DF2 values are VASP's, shifted by our DFT code's difference from it on single points in r²SCAN. The HSE06 value comes from the same code and supercells as its levels, with no dispersion forces. The rev-vdW-DF2 value comes from single points in VASP on r²SCAN's structures and spins, at each charge within 0.5 eV of the lowest in r²SCAN. HSE06's and rev-vdW-DF2's formation energies haven't been checked against measurements. HSE06's value rests on elemental Zr, and a hybrid is poorly suited to a metal with partly filled d bands. The shift of VASP's values is 0.20 eV downwards.", "r²SCAN": {"program": "VASP, shifted towards our DFT code", "charge": 0, "energy_eV": 9.27}, "HSE06": {"program": "our DFT code", "charge": 0, "energy_eV": 8.89, "by_charge_with_fermi_level_at_valence_band_top_eV": {"+4": 5.48, "+2": 6.98, "0": 8.89, "−2": 17.42, "−3": 22.48, "−4": 27.7}}, "rev-vdW-DF2": {"program": "VASP, shifted towards our DFT code", "charge": 0, "energy_eV": 8.81}, "agreement": {"on_the_sign": "they agree", "spread_eV": 0.46, "spread_as_percent_of_the_mean_size": 5}}, "explaining_quantities": {"about": "These are for the first supercell, and the charges that came out stable, except those whose energy is only an estimate. Each functional relaxes from the last one's structure, and stops once it's predicted to gain under 8 meV more (16 in r²SCAN, after its first step), so distances may be a few hundredths of an Å off its own minimum, or still the last one's. One k-point can split bonds that should be equal, by as much as 6% for a soft centre in a narrow gap, and so a splitting of that size doesn't show a real distortion. A guest's move off its site may be false too. Orbitals are Kohn–Sham ones at the supercell's one k-point, which misses the band edges, and count from that functional's own valence-band top with no correction for the cell's charge, so they aren't transition levels. The nearest atoms needn't all be bonded.", "host_band_edges_on_r²SCAN's_structure_with_the_mean_potentials_aligned": {"r²SCAN": {"valence_band_top_eV": 0.0, "conduction_band_bottom_eV": 4.57}, "HSE06": {"valence_band_top_eV": -0.73, "conduction_band_bottom_eV": 4.98}}, "host_static_permittivity_in_r²SCAN_principal_values": [20.5, 24.6, 25.8], "r²SCAN": {"moments_and_shares": "within VASP's atomic spheres", "nearest_atoms_of_the_replaced_atom_Å": {"O": [2.04, 2.14, 2.14, 2.15, 2.17, 2.27, 2.27]}, "by_charge": {"+4": {"nearest_atoms_Å": {"O": [1.26, 1.31, 1.33, 2.73, 2.89, 3.07], "Hf": [2.9]}, "guest_off_its_site_Å": 1.17, "largest_move_of_a_host_atom_Å": 1.13, "the_cell's_moment_μB": 0, "highest_filled_orbital": {"eV": 0.01, "percent_on_the_guest": 0}, "lowest_empty_orbital": {"eV": 3.7, "percent_on_the_guest": 0}}, "+3": {"nearest_atoms_Å": {"O": [1.31, 1.32, 2.7, 2.87, 2.9], "Hf": [2.82]}, "largest_move_of_a_host_atom_Å": 1.39, "the_cell's_moment_μB": 1, "moment_on_the_guest_μB": 0.0, "highest_filled_orbital": {"eV": -0.01, "percent_on_the_guest": 0}, "lowest_empty_orbital": {"eV": 0.63, "percent_on_the_guest": 0}}, "+1": {"nearest_atoms_Å": {"O": [1.28, 1.3, 1.31, 2.88, 2.88, 3.05], "Hf": [2.83]}, "largest_move_of_a_host_atom_Å": 0.44, "percent_of_the_trapped_carrier_on_the_guest": 0}, "0": {"nearest_atoms_Å": {"O": [1.31, 1.32, 2.88, 2.88, 3.03], "Hf": [2.83]}, "largest_move_of_a_host_atom_Å": 0.45, "the_cell's_moment_μB": 0, "highest_filled_orbital": {"eV": 0.03, "percent_on_the_guest": 0}, "lowest_empty_orbital": {"eV": 4.37, "percent_on_the_guest": 15}}, "-2": {"nearest_atoms_Å": {"O": [1.29, 1.32, 2.64, 2.68, 2.73, 2.79], "Zr": [2.48]}, "guest_off_its_site_Å": 1.64, "largest_move_of_a_host_atom_Å": 0.97, "the_cell's_moment_μB": 0, "highest_filled_orbital": {"eV": 0.91, "percent_on_the_guest": 27}, "lowest_empty_orbital": {"eV": 4.51, "percent_on_the_guest": 19}}, "-3": {"nearest_atoms_Å": {"O": [1.36, 1.43, 2.66, 2.78, 2.86], "Hf": [2.37], "Zr": [2.76]}, "guest_off_its_site_Å": 1.58, "largest_move_of_a_host_atom_Å": 1.01, "the_cell's_moment_μB": 1, "moment_on_the_guest_μB": 0.36, "highest_filled_orbital": {"eV": 3.07, "percent_on_the_guest": 38}, "lowest_empty_orbital": {"eV": 4.54, "percent_on_the_guest": 10}}, "-4": {"nearest_atoms_Å": {"O": [1.38, 1.45, 2.73, 2.78, 2.85], "Hf": [2.09], "Zr": [2.27]}, "guest_off_its_site_Å": 1.59, "largest_move_of_a_host_atom_Å": 0.79, "the_cell's_moment_μB": 0, "highest_filled_orbital": {"eV": 3.01, "percent_on_the_guest": 26}, "lowest_empty_orbital": {"eV": 4.54, "percent_on_the_guest": 1}}}}, "HSE06": {"moments_and_shares": "Hirshfeld's and Voronoi's, in our DFT code", "nearest_atoms_of_the_replaced_atom_Å": {"O": [2.04, 2.13, 2.14, 2.15, 2.16, 2.25, 2.26]}, "by_charge": {"+4": {"nearest_atoms_Å": {"O": [1.29, 1.32, 2.75, 2.91, 3.05], "Hf": [2.88]}, "guest_off_its_site_Å": 1.16, "largest_move_of_a_host_atom_Å": 1.15, "the_cell's_moment_μB": 0, "highest_filled_orbital": {"eV": 0.0, "percent_on_the_guest": 0}, "lowest_empty_orbital": {"eV": 5.29, "percent_on_the_guest": 1}}, "+2": {"nearest_atoms_Å": {"O": [1.29, 1.3, 2.74, 2.85, 2.93], "Hf": [2.8]}, "guest_off_its_site_Å": 1.29, "largest_move_of_a_host_atom_Å": 1.28, "the_cell's_moment_μB": 0, "highest_filled_orbital": {"eV": 0.19, "percent_on_the_guest": 0}, "lowest_empty_orbital": {"eV": 5.63, "percent_on_the_guest": 11}}, "0": {"nearest_atoms_Å": {"O": [1.29, 1.31, 2.89, 2.88, 3.03], "Hf": [2.83]}, "guest_off_its_site_Å": 1.28, "largest_move_of_a_host_atom_Å": 0.45, "the_cell's_moment_μB": 0, "highest_filled_orbital": {"eV": 0.05, "percent_on_the_guest": 0}, "lowest_empty_orbital": {"eV": 5.64, "percent_on_the_guest": 10}}, "-2": {"nearest_atoms_Å": {"O": [1.29, 1.31, 2.64, 2.69, 2.72, 2.8], "Zr": [2.49]}, "guest_off_its_site_Å": 1.64, "largest_move_of_a_host_atom_Å": 0.98, "the_cell's_moment_μB": 0, "highest_filled_orbital": {"eV": 1.07, "percent_on_the_guest": 36}, "lowest_empty_orbital": {"eV": 5.75, "percent_on_the_guest": 15}}, "-3": {"nearest_atoms_Å": {"O": [1.36, 1.42, 2.65, 2.78, 2.87], "Hf": [2.37], "Zr": [2.79]}, "guest_off_its_site_Å": 1.59, "largest_move_of_a_host_atom_Å": 1.02, "the_cell's_moment_μB": 1, "moment_on_the_guest_μB": 0.5, "highest_filled_orbital": {"eV": 3.49, "percent_on_the_guest": 47}, "lowest_empty_orbital": {"eV": 5.7, "percent_on_the_guest": 16}}, "-4": {"nearest_atoms_Å": {"O": [1.36, 1.45, 2.72, 2.78, 2.87], "Hf": [2.08], "Zr": [2.25]}, "guest_off_its_site_Å": 1.6, "largest_move_of_a_host_atom_Å": 0.79, "the_cell's_moment_μB": 0, "highest_filled_orbital": {"eV": 3.43, "percent_on_the_guest": 37}, "lowest_empty_orbital": {"eV": 5.74, "percent_on_the_guest": 1}}}}, "DD-RSH-CAM": {"moments_and_shares": "Hirshfeld's and Voronoi's, in our DFT code", "nearest_atoms_of_the_replaced_atom_Å": {"O": [2.03, 2.12, 2.12, 2.13, 2.16, 2.25, 2.29]}, "by_charge": {"+4": {"is_settled": false, "nearest_atoms_Å": {"O": [1.23, 1.28, 1.32, 2.78, 2.9, 3.03], "Hf": [2.86]}, "guest_off_its_site_Å": 1.17, "largest_move_of_a_host_atom_Å": 1.17, "the_cell's_moment_μB": 0, "highest_filled_orbital": {"eV": 0.01, "percent_on_the_guest": 0}, "lowest_empty_orbital": {"eV": 6.45, "percent_on_the_guest": 0}}, "+3": {"nearest_atoms_Å": {"O": [1.26, 1.29, 2.68, 2.85, 2.91], "Hf": [2.8]}, "guest_off_its_site_Å": 1.31, "largest_move_of_a_host_atom_Å": 1.43, "the_cell's_moment_μB": 1, "moment_on_the_guest_μB": 0.0, "highest_filled_orbital": {"eV": 0.0, "percent_on_the_guest": 0}, "lowest_empty_orbital": {"eV": 3.79, "percent_on_the_guest": 0}}, "+2": {"nearest_atoms_Å": {"O": [1.26, 1.29, 2.77, 2.83, 2.95], "Hf": [2.78]}, "guest_off_its_site_Å": 1.31, "largest_move_of_a_host_atom_Å": 1.3, "the_cell's_moment_μB": 0, "highest_filled_orbital": {"eV": 0.12, "percent_on_the_guest": 0}, "lowest_empty_orbital": {"eV": 6.68, "percent_on_the_guest": 8}}, "+1": {"nearest_atoms_Å": {"O": [1.26, 1.26, 1.29, 2.86, 2.91, 3.1], "Hf": [2.81]}, "guest_off_its_site_Å": 1.29, "largest_move_of_a_host_atom_Å": 0.48, "the_cell's_moment_μB": 1, "moment_on_the_guest_μB": 0.0, "highest_filled_orbital": {"eV": -0.01, "percent_on_the_guest": 0}, "lowest_empty_orbital": {"eV": 3.77, "percent_on_the_guest": 0}}, "0": {"nearest_atoms_Å": {"O": [1.26, 1.3, 2.86, 2.9, 3.08], "Hf": [2.81]}, "guest_off_its_site_Å": 1.3, "largest_move_of_a_host_atom_Å": 0.5, "the_cell's_moment_μB": 0, "highest_filled_orbital": {"eV": 0.03, "percent_on_the_guest": 0}, "lowest_empty_orbital": {"eV": 6.66, "percent_on_the_guest": 7}}, "-2": {"nearest_atoms_Å": {"O": [1.29, 1.29, 2.66, 2.7, 2.71, 2.79], "Zr": [2.51]}, "guest_off_its_site_Å": 1.65, "largest_move_of_a_host_atom_Å": 1.01, "the_cell's_moment_μB": 0, "highest_filled_orbital": {"eV": 1.28, "percent_on_the_guest": 39}, "lowest_empty_orbital": {"eV": 6.78, "percent_on_the_guest": 8}}, "-3": {"nearest_atoms_Å": {"O": [1.37, 1.41, 2.66, 2.81, 2.88], "Hf": [2.37], "Zr": [2.85]}, "guest_off_its_site_Å": 1.58, "largest_move_of_a_host_atom_Å": 1.04, "the_cell's_moment_μB": 1, "moment_on_the_guest_μB": 0.53, "highest_filled_orbital": {"eV": 3.73, "percent_on_the_guest": 49}, "lowest_empty_orbital": {"eV": 6.75, "percent_on_the_guest": 13}}, "-4": {"nearest_atoms_Å": {"O": [1.35, 1.42, 2.73, 2.78, 2.86], "Hf": [2.08], "Zr": [2.25]}, "guest_off_its_site_Å": 1.63, "largest_move_of_a_host_atom_Å": 0.79, "the_cell's_moment_μB": 0, "highest_filled_orbital": {"eV": 3.86, "percent_on_the_guest": 37}, "lowest_empty_orbital": {"eV": 6.75, "percent_on_the_guest": 1}}}}}, "structure": {"host": {"relaxed_in": "r²SCAN", "relaxed_by": "our DFT code", "cell": {"a": 5.051, "b": 5.078, "c": 5.266, "beta": 90.03}, "sites": [["Hf", "2a", 0.2324, 0, 0.032], ["Zr", "2a", 0.234, 0.501, 0.4687], ["O", "2a", 0.0368, 0.2497, 0.7328], ["O", "2a", 0.0386, 0.7501, 0.7708], ["O", "2a", 0.428, 0.1385, 0.3663], ["O", "2a", 0.4337, 0.6431, 0.1328]], "starting_structure": "an ordered model of a disordered alloy, made by putting other elements into a structure from the Materials Project or the Crystallography Open Database and relaxing it with the learned potential PET-OMat"}, "defect_in_r²SCAN": {"supercell_vectors_Å": [[-0.005, 0.0, 10.532], [10.099, 0.0, 5.265], [-0.002, 10.155, 5.266]], "the_16_nearest_atoms_from_the_guest_by_charge_Å": {"+4": [["O", 1.19, 0.17, -0.37], ["O", -0.62, -1.14, 0.16], ["O", -0.74, 1.03, 0.42], ["O", 1.09, 0.66, 2.42], ["O", 1.79, -2.06, 0.94], ["Hf", -2.46, -0.14, 1.52], ["O", -1.38, 1.23, -2.45], ["Hf", 0.08, 2.49, 1.89], ["O", -1.31, -1.43, -2.49], ["Hf", 2.75, -0.26, 1.63], ["O", -3.19, 0.53, -0.29], ["Hf", 0.14, -2.73, 1.91], ["O", -1.29, -1.39, 2.77], ["Zr", -2.27, 2.36, -0.95], ["O", -1.43, 1.17, 2.93], ["Zr", -2.23, -2.59, -0.95]], "+3": [["O", 0.41, 0.61, 1.04], ["O", -0.17, 0.63, -1.14], ["O", -0.12, -1.31, -0.05], ["O", -2.51, -0.83, 0.55], ["Hf", 1.66, 0.08, -2.28], ["O", 2.44, 1.38, -0.65], ["O", 2.53, -1.18, -0.79], ["O", -2.72, -1.17, -0.76], ["Zr", 1.62, -2.5, 0.83], ["O", 0.46, -1.7, 2.54], ["Zr", 1.5, 2.72, 0.77], ["O", -2.72, 1.48, -0.82], ["O", 0.54, -1.69, -2.68], ["O", -0.23, 3.29, -0.08], ["Hf", -1.12, -2.45, -1.91], ["Hf", 1.49, 0.05, 3.14]], "+1": [["O", 0.4, 0.63, 1.04], ["O", -0.13, -1.3, -0.03], ["O", -0.14, 0.64, -1.14], ["Hf", 1.65, 0.06, -2.3], ["O", 2.49, -1.2, -0.82], ["O", 2.45, 1.37, -0.66], ["O", -2.64, -1.25, -0.88], ["Zr", 1.59, -2.51, 0.82], ["O", 0.48, -1.74, 2.54], ["O", -2.69, 1.48, -0.79], ["Zr", 1.51, 2.73, 0.73], ["O", 0.49, -1.67, -2.71], ["O", -2.3, -1.19, 1.95], ["Hf", -1.25, -2.39, -1.89], ["O", -0.22, 3.34, -0.12], ["Hf", 1.5, 0.03, 3.12]], "0": [["O", 0.4, 0.63, 1.03], ["O", -0.1, -1.3, -0.04], ["O", -0.16, 0.64, -1.14], ["Hf", 1.63, 0.06, -2.31], ["O", 2.45, 1.36, -0.66], ["O", 2.49, -1.19, -0.84], ["O", -2.63, -1.23, -0.88], ["Zr", 1.59, -2.5, 0.82], ["O", 0.52, -1.76, 2.54], ["O", -2.7, 1.5, -0.8], ["O", -2.22, -1.2, 1.97], ["Zr", 1.51, 2.73, 0.72], ["O", 0.46, -1.67, -2.73], ["Hf", -1.27, -2.38, -1.89], ["O", -0.23, 3.34, -0.13], ["Hf", 1.5, 0.02, 3.11]], "-2": [["O", 0.06, 0.9, 0.93], ["O", -0.39, 0.46, -1.18], ["Zr", 0.94, -2.25, 0.43], ["O", 2.12, -1.05, -1.17], ["O", -0.92, -2.5, -0.29], ["O", 2.07, 1.51, -0.92], ["O", 0.09, -1.6, 2.28], ["Hf", 1.2, 0.18, -2.56], ["Hf", 1.11, 0.23, 2.81], ["O", 2.45, -0.96, 1.54], ["Zr", 1.09, 2.88, 0.42], ["O", -2.64, -1.01, 1.67], ["O", 2.37, 1.56, 1.73], ["O", 0.07, -1.65, -2.97], ["O", -3.04, -1.05, -1.18], ["Zr", 3.47, 0.26, 0.15]], "-3": [["O", 0.23, 0.74, 1.11], ["O", -0.48, 0.79, -1.09], ["Hf", 1.21, -0.03, -2.04], ["O", 2.24, 1.32, -0.54], ["Zr", 1.04, -2.46, 0.72], ["O", 2.32, -1.3, -0.82], ["O", -0.83, -2.74, 0.09], ["Zr", 1.21, 2.65, 0.78], ["O", 0.17, -1.77, 2.55], ["O", 0.14, -1.82, -2.54], ["Hf", 1.19, 0.03, 3.09], ["O", -2.96, -1.28, -0.83], ["O", 2.52, -1.18, 1.85], ["O", -0.52, 3.37, -0.05], ["O", -3.06, 1.46, -0.74], ["O", -2.55, -1.23, 2.02]], "-4": [["O", 0.65, -0.46, 1.12], ["O", -0.07, -0.9, -1.14], ["Hf", -0.92, 1.26, -1.39], ["Zr", 1.62, 1.43, 0.69], ["O", 0.22, 2.71, -0.25], ["O", 2.72, 0.12, -0.61], ["O", -2.73, 0.33, -0.75], ["Hf", 1.73, -1.15, -2.15], ["O", -2.22, 0.39, 2.25], ["O", 0.65, 2.1, 2.48], ["O", 0.65, 1.98, -2.61], ["O", -2.56, -2.4, -0.81], ["O", 2.97, 0.2, 2.06], ["O", 2.6, -2.43, -0.75], ["Hf", 1.62, -1.1, 3.07], ["O", -1.92, 0.27, -3.13]]}}}, "notes": {"on all the methods": ["Charges from +4 to −4 were calculated, in a supercell of 96 atoms whose images lie 10.5 Å apart. There, at one mean-value k-point, away from Γ, VASP relaxed 191 defect structures with PBEsol, and then, with r²SCAN, the best at each charge that the defect held. A relaxation stops, often at its first step in the second functional, once it is predicted to gain under 4 meV more in the first or 8 meV in the second (16 after its first step), and that gain is counted. One that runs out of steps may have up to 50 meV left. The size correction (after Kumagai and Oba) uses a static permittivity of 20 to 26 by axis. Of the structures in PBEsol, 84 began from random distortions, at charges of +4, +3, +2, 0, −2, −3 and −4, and 18 of these came to no usable end. Where PBEsol left other forms near the best there, the lowest few were relaxed in r²SCAN too. Last, 17 in PBEsol began from the best structure of a nearby charge. That stage found no clearly lower state that is counted. Since the first supercell's size can decide between close structures, two more of them, at charges of +4 and +3, were relaxed in r²SCAN in a larger one too. No clearly lower state came of that.", "An electron that might trap itself beside it wasn't sought.", "Only the nearest neighbours are listed, so longer bonds may be left out.", "Every value leaves out spin–orbit coupling, which in r²SCAN narrows the host's gap by 0.03 eV (1%).", "The host was relaxed with its symmetry kept. On a coarser k-mesh that both codes took, VASP's gap with the supercell's PAW files differs from our DFT code's in HSE06 by −0.027 eV (−0.5%), and in DD-RSH-CAM by −0.045 eV (−0.7%). The conduction-band bottom is set by our DFT code's gap, so depths below it from VASP's cells would change by as much against VASP's own.", "DD-RSH-CAM's share of exact exchange comes from the electronic permittivity in r²SCAN, and wasn't made self-consistent. Fitted to the screening in the random-phase approximation on r²SCAN's bands, its inverse range is 1.51 Å⁻¹.", "The search can still miss a lower structure. In 91 settled defects of a random sample, twelve further random starting structures at each charge that they held lowered the least energy at some Fermi level by over 0.1 eV in 11, in r²SCAN's first supercell. The median of those falls was 0.4 eV (17% of the gap), and the largest 1.9 eV. Counting unstable charges too, 27 of 424 states fell by over 0.1 eV. This record's values include no such further random structures.", "To scale any error here, 0.1 eV is 1.8% of this crystal's gap in HSE06. The tests and other runs of ours that the methods' notes cite mostly used earlier builds of the programs."], "on r²SCAN": ["Aligned by the mean electrostatic potential, HSE06's valence-band top lies 0.73 eV below r²SCAN's, and its conduction-band bottom 0.41 eV above r²SCAN's, whose gap is 4.57 eV with the supercell's settings. Unless it is said below, a deep level stays put while those edges move, so its depth changes by that edge's shift.", "With r²SCAN, VASP also relaxed the states that are stable or nearly so in a larger supercell, of 192 atoms whose images lie 14.3 Å apart, and corrected them likewise. That changed their energies by +0.32 eV at +4, +0.18 eV at +3, +0.04 eV at +2, +0.02 eV at +1 with the hole trapped, −0.01 eV at 0, 0.00 eV at −1, +0.09 eV at −2, +0.11 eV at −3 and +0.24 eV at −4. The results include those changes, while the structures and the relaxation that follows a capture are the first cell's. Any other charge takes the change of the nearest one that was repeated without a trapped carrier. Counting from the valence-band top, the first cell alone gave (+4/+1) at 0.73 eV; (+1/0) at 1.01 eV; (0/−2) at 3.97 eV; (−2/−3) at 4.75 eV; (−3/−4) at 5.18 eV. A still larger cell might move (+4/+3) and (−3/−4) by up to as much again, either way.", "The level (+3/+1) isn't settled, since if the localised hole comes out too deep, it comes out too near the valence band. The crossing (+3/0) doesn't depend on that, and lies 0.75 eV above the valence-band top. At the level (+1/0) the hole is localised on a single O (one with 2 Hf and 1 Zr neighbours). Its energy is taken from the orbital that it empties, in the distorted cell with that orbital filled, since r²SCAN would spread it out, and moves with the valence-band top from r²SCAN to HSE06. The level (0/−2) takes more than one electron at once (negative U), and there the charge −1 lies 0.74 eV higher.", "At a charge of −2, it has 2 O at 1.29 to 1.32 Å, where Zr had 7 O at 2.04 to 2.26 Å (of which 5 O are now 2.68 to 3.73 Å away), and lies 1.6 Å off the site, and 2 O atoms have moved 0.7 to 1.0 Å off their sites. At a charge of −3, with one unpaired electron and 51% of the atoms' spin on one C, it has 2 O at 1.36 to 1.43 Å, where Zr had 7 O at 2.04 to 2.26 Å (of which 5 O are now 2.86 to 3.76 Å away), and lies 1.6 Å off the site, and one O atom has moved 1.0 Å away from the defect's site. At a charge of +4, it has 3 O at 1.26 to 1.33 Å, where Zr had 7 O at 2.04 to 2.26 Å (of which 4 O are now 3.07 to 4.05 Å away), and lies 1.2 Å off the site, and 2 O atoms have moved 0.9 to 1.1 Å away from the defect's site, and two O have formed a bond of 1.47 Å. At a charge of +1 the defect has the localised hole. 64% of its orbital is on one O, with 17% on another O nearby. The first O's bond to Zr, of 2.06 Å, lengthens by 0.09 Å, and its 2 bonds to Hf, of 2.09 to 2.12 Å, lengthen by between 0.05 and 0.16 Å.", "These energies put the crystal 19 meV per atom above its competing phases of other formulas, which is within the functional's error, so it is taken as level with them, which narrows the chemical potentials' range or fixes them.", "At a charge of +1 the defect can capture an electron from the conduction-band bottom, which frees 4.72 eV. The atoms then move, by 2.8 amu^½ Å in mass-weighted distance, and give 1.17 eV to phonons, so the emission peaks at 3.55 eV. Of that relaxation, 0.28 eV is the correction for the cell's size, mostly for the ions' polarisation beyond it. The motion and its forces are only those within the cell. By the forces that set off that motion, the phonons' mean energy is 58 meV, and so the Huang–Rhys factor is 20. That makes the band 0.61 eV wide at half its height in the cold, and 0.68 eV at 300 K. The two states' parabolas cross 2.7 eV up, which is the classical barrier to capture without light. Any error in HSE06's gap passes into these energies. Stiff modes rule the phonons' mean energy, so the Huang–Rhys factor is a lower bound. The electron is taken from its band's edge, though by this method it first traps itself in this crystal, by 0.38 eV, which would lower the zero-phonon line by as much. In our tests of an earlier version of this method in GaN, emission peaks were 0.15 to 0.9 eV too low, or 4 to 26% of its gap.", "By this method a hole also traps itself in the perfect crystal, by 0.58 eV, so no more than the rest of its depth binds it to the defect.", "These numbers aren't settled, and are only for information. Counted from the valence-band top, the runs put the level (+3/+1) at 0.63 eV.", "O₂ is taken as no richer than at 1000 K and 1 bar, and all else is at 0 K. With the Fermi level less than 0.19 eV above the valence-band top, or less than 0.73 eV below the conduction-band bottom, its energy is below zero, so it would form until it had pushed the Fermi level back.", "The size correction reaches 1.9 eV in the first supercell, so the energy at a charge of −4 is less sure. The level (+4/+3) lies inside r²SCAN's own valence band, and would leave the gap if it moved with that edge to HSE06's. The level (−3/−4) lies inside r²SCAN's own conduction band, and would leave the gap if it moved with that edge to HSE06's. By this method, the last hole at a charge of +4 is bound hardly more deeply, if at all, than one that traps itself in the perfect crystal, which gains 0.58 eV with its self-interaction avoided. So it may belong or pass to the host, and that charge may not be stable. By this method, the last electron at a charge of −4 is bound hardly more deeply, if at all, than one that traps itself in the perfect crystal, which gains 0.38 eV with its self-interaction avoided. So it may belong or pass to the host, and that charge may not be stable. Its structure at a charge of −4 isn't described here, and may differ by bonds that are broken or made. HSE06 often makes so wide a gap too narrow, by a few tenths of an eV or, in the widest, by over 2 eV, so levels may lie further from one edge or both than is given, and one just inside the true gap may be missed. The edges' error also passes into the formation energies of charged states, and of those with a shallow or localised carrier.", "At a charge of +4 or +3, some of the holes are in a bond between the host's own O atoms. In r²SCAN the lowest such bond that we found in the perfect crystal, calculated likewise, has its own level (+2/0) 0.51 eV above the valence-band top. The perfect crystal wasn't tried with several such bonds, which may attract each other, so a level at which a second one forms may still be the host's.", "The chemical potentials rest on energies at 0 K in r²SCAN, by our DFT code, of the elements, the host and any competing phases, each relaxed within its symmetry and searched for lower magnetic states in small cells. Those phases were picked from lists of known and predicted crystals by earlier calculations and learned potentials' estimates, so one may have been missed. Unmeasured cells that seem to be only the host with a little of the guest weren't counted.", "The formation energy depends only on the difference between the two chemical potentials, and other pairs may give the same.", "The potentials depend on a compound that is made of molecules, and is counted as a solid at 0 K. If it's a gas in a real growth, the defect's cost could differ by an eV or more.", "Between the charges +4 and +3 this C's Bader charge changes by only 0.03 e, so the carriers that make that difference probably lie mostly on the host's atoms.", "Between the charges +3 and 0 this C's Bader charge changes by only 0.01 e, so the carriers that make that difference probably lie mostly on the host's atoms.", "This C has no valence electron left to give once the defect's charge is 0, so at +4 the further holes are on the host's atoms."], "on HSE06": ["Our DFT code then relaxed the perfect cell and ten of the defect's structures in HSE06, on the same lattice. The perfect cell's atoms moved by up to 0.02 Å, which gained 0.13 eV, and the defect's structures were given the same moves beforehand. The valence-band top and the gap of 5.74 eV are HSE06's by our DFT code for the crystal's own cell, whose atoms were relaxed likewise, but on a k-mesh and with its symmetry kept. That widened the gap by 0.03 eV.", "At each structure's end our DFT code searched for a lower electronic state, with the net spin free. The atoms were held in that search, so it can miss a state that is lower only once they have moved. For the states that count it found none more than 0.03 eV lower.", "With r²SCAN, VASP also relaxed the states that are stable or nearly so in a larger supercell, of 192 atoms whose images lie 14.3 Å apart, and corrected them likewise. That changed their energies by +0.32 eV at +4, +0.18 eV at +3, +0.04 eV at +2, +0.02 eV at +1, −0.01 eV at 0, 0.00 eV at −1, +0.09 eV at −2, +0.11 eV at −3 and +0.24 eV at −4. HSE06 wasn't run in that cell, and its energies at those charges are given the same changes. A still larger cell might move a level by up to as much again, either way. Any other charge takes the change of the nearest one that was repeated without a trapped carrier. Where its own hole is spread and not trapped, that state takes the change of the one without it.", "As the Fermi level rises through the gap, the defect's charge goes from +4 to +2, then 0, then −2, then −3, then −4. (+4/+2) lies 0.75 eV above the valence-band top and 4.99 eV below the conduction-band bottom. It takes more than one electron at once, but there the charge +3 lies 0.02 eV higher, so near that a negative U isn't shown. (+2/0) lies 0.95 eV above the valence-band top and 4.78 eV below the conduction-band bottom. It takes more than one electron at once (negative U), and there the charge +1 lies 0.11 eV higher. (0/−2) lies 4.27 eV above the valence-band top and 1.47 eV below the conduction-band bottom. It takes more than one electron at once (negative U), and there the charge −1 lies 0.74 eV higher. (−2/−3) lies 5.06 eV above the valence-band top and 0.68 eV below the conduction-band bottom. (−3/−4) lies 5.22 eV above the valence-band top and 0.51 eV below the conduction-band bottom.", "Counting from the valence-band top, the study from r²SCAN's energies, in HSE06's gap of 5.71 eV on r²SCAN's structure, has (+4/+3) at 0.62 eV; (+3/+1) unsettled at 0.63 eV; (+1/0) at 0.99 eV; (0/−2) at 4.02 eV; (−2/−3) at 4.77 eV; (−3/−4) at 5.31 eV. That study's energy at a charge of +1 isn't plain r²SCAN's, whose self-interaction tends to spread a carrier. The trapped hole's energy is taken from its orbital, as calculated in the same structure without that carrier.", "At a charge of −2, it has 2 O at 1.30 Å, where Zr had 7 O at 2.03 to 2.26 Å (of which 5 O are now 2.69 to 3.74 Å away), and lies 1.6 Å off the site, and one O atom has moved 1.0 Å away from the defect's site. At a charge of −3, with one unpaired electron and 50% of the atoms' spin on one C, it has 2 O at 1.36 to 1.42 Å, where Zr had 7 O at 2.03 to 2.26 Å (of which 5 O are now 2.87 to 3.77 Å away), and lies 1.6 Å off the site, and one O atom has moved 1.0 Å away from the defect's site.", "The defect's own relaxation in HSE06 gained 0.08 eV at +4, 0.08 eV at +3, 0.03 eV at +2, 0.02 eV at +1, 0.02 eV at 0, 0.02 eV at −1, 0.03 eV at −2, 0.02 eV at −3 and 0.03 eV at −4. With self-interaction taken out, the study in r²SCAN traps a hole 0.99 eV from the valence-band top, at a charge of +1. Methods can differ by half an eV or more on such a carrier, even on one structure.", "The following capture's numbers are only for information, and aren't settled, since one of its two states isn't counted as stable. At a charge of +2 the defect can capture an electron from the conduction-band bottom, which frees 4.67 eV. The atoms then move, by 7.5 amu^½ Å in mass-weighted distance, and give 4.49 eV to phonons, so the emission peaks at 0.18 eV. Of that relaxation, 0.22 eV is the correction for the cell's size, mostly for the ions' polarisation beyond it. The motion and its forces are only those within the cell. By the forces that set off that motion, the phonons' mean energy is 14 meV, and so the Huang–Rhys factor is 327. That makes the band 0.58 eV wide at half its height in the cold, and 1.15 eV at 300 K. The two states' parabolas cross 0.00 eV up, which is the classical barrier to capture without light. Any error in HSE06's gap passes into these energies. This capture is at the level (+2/+1), 1.07 eV above the valence-band top and 4.67 eV below the conduction-band bottom. That isn't among the levels above, since the state at a charge of +1 misses being stable by 0.11 eV where it comes nearest.", "The charge −3 is stable by only 0.08 eV, which is within this method's error, so it may not be stable at all. In the study in r²SCAN, but for the move of the valence-band top to HSE06's, the last hole at a charge of +4 and +2 is bound hardly more deeply, if at all, than one that traps itself in the perfect crystal, which gains 0.58 eV with its self-interaction avoided. So it may belong or pass to the host, and those charges may not be stable. In the study in r²SCAN, the last electron at a charge of −4 is bound hardly more deeply, if at all, than one that traps itself in the perfect crystal, which gains 0.38 eV with its self-interaction avoided. So it may belong or pass to the host, and that charge may not be stable. HSE06 often makes so wide a gap too narrow, by a few tenths of an eV or, in the widest, by over 2 eV, so levels may lie further from one edge or both than is given, and one just inside the true gap may be missed.", "At a charge of +4 or +2, some of the holes are in a bond between the host's own O atoms. In HSE06 the lowest such bond that we found in the perfect crystal, calculated likewise, has its own level (+2/0) 0.65 eV above the valence-band top. To move two of the defect's holes into one far away would cost 0.20 eV at +4 and 0.61 eV at +2. The perfect crystal wasn't tried with several such bonds, which may attract each other, so a level at which a second one forms may still be the host's.", "This C has no valence electron left to give once the defect's charge is 0, so at +2 and +4 the further holes are on the host's atoms."], "on DD-RSH-CAM": ["Our DFT code then relaxed the perfect cell and ten of the defect's structures in DD-RSH-CAM, on the same lattice. The perfect cell's atoms moved by up to 0.06 Å, which gained 0.25 eV, and the defect's structures were given the same moves beforehand. The valence-band top and the gap of 6.72 eV are DD-RSH-CAM's by our DFT code for the crystal's own cell, whose atoms were relaxed likewise, but on a k-mesh and with its symmetry kept. That widened the gap by 0.06 eV. DD-RSH-CAM's share of exact exchange falls from 100% at short range to 20% at long range, which is the inverse of the crystal's electronic permittivity, and is half way between at 0.3 Å. Where a band edge is made of d levels whose shell isn't full, DD-RSH-CAM's gap can be far too wide: by 1 to 3 eV in the monoxides from MnO to NiO (Liu et al., 2020, J. Phys.: Condens. Matter 32, 015502). In our tests it is 0.7 eV too wide in TiO₂, whose shell is empty, and in LiCoO₂, whose cobalt has no moment, it is 6.5 eV where HSE06 gives 4.2.", "At a charge of +4, some of the holes are in a bond between the host's own O atoms. In DD-RSH-CAM the lowest such bond that we found in the perfect crystal, calculated likewise, has its own level (+2/0) 1.34 eV above the valence-band top. The defect's state in DD-RSH-CAM lies only 0.14 eV lower than it would with such holes in such bonds far away, so they are taken as the host's, and that method counts no charge from +4 up. Whether a charge more positive than +3 is stable isn't known.", "At each structure's end our DFT code searched for a lower electronic state, with the net spin free. The atoms were held in that search, so it can miss a state that is lower only once they have moved. For the states that count it found none more than 0.03 eV lower.", "With r²SCAN, VASP also relaxed the states that are stable or nearly so in a larger supercell, of 192 atoms whose images lie 14.3 Å apart, and corrected them likewise. That changed their energies by +0.32 eV at +4, +0.18 eV at +3, +0.04 eV at +2, +0.02 eV at +1, −0.01 eV at 0, 0.00 eV at −1, +0.09 eV at −2, +0.11 eV at −3 and +0.24 eV at −4. DD-RSH-CAM wasn't run in that cell, and its energies at those charges are given the same changes. A still larger cell might move a level by up to as much again, either way. Any other charge takes the change of the nearest one that was repeated without a trapped carrier. Where its own hole is spread and not trapped, that state takes the change of the one without it.", "As the Fermi level rises through the gap, the defect's charge seems to go from +4 to +3, then +2, then +1, then 0, then −2, then −3, then −4. (+4/+3) isn't settled, and came out 1.36 eV above the valence-band top and 5.36 eV below the conduction-band bottom. (+3/+2) lies 1.47 eV above the valence-band top and 5.25 eV below the conduction-band bottom. (+2/+1) lies 1.64 eV above the valence-band top and 5.08 eV below the conduction-band bottom. (+1/0) lies 1.68 eV above the valence-band top and 5.04 eV below the conduction-band bottom. (0/−2) lies 5.02 eV above the valence-band top and 1.70 eV below the conduction-band bottom. It takes more than one electron at once (negative U), and there the charge −1 lies 0.76 eV higher. (−2/−3) lies 5.77 eV above the valence-band top and 0.95 eV below the conduction-band bottom. (−3/−4) lies 5.95 eV above the valence-band top and 0.77 eV below the conduction-band bottom.", "Counting from the valence-band top, the study from r²SCAN's energies, in HSE06's gap of 5.7 eV, has (+4/+3) at 0.62 eV; (+3/+1) unsettled at 0.63 eV; (+1/0) at 0.99 eV; (0/−2) at 4.02 eV; (−2/−3) at 4.77 eV; (−3/−4) at 5.31 eV. That puts (+4/+3) 5.08 eV, (+1/0) 4.72 eV, (0/−2) 1.69 eV, (−2/−3) 0.93 eV and (−3/−4) 0.39 eV below HSE06's conduction-band bottom. That study's energy at a charge of +1 isn't plain r²SCAN's, whose self-interaction tends to spread a carrier. The trapped hole's energy is taken from its orbital, as calculated in the same structure without that carrier.", "At a charge of 0, it has 3 O at 1.26 to 1.30 Å, where Zr had 7 O at 2.03 to 2.29 Å (of which 4 O are now 3.08 to 3.56 Å away), and lies 1.3 Å off the site. At a charge of +1, with one unpaired electron and 81% of the atoms' spin on one O, it has 3 O at 1.26 to 1.29 Å, where Zr had 7 O at 2.03 to 2.29 Å (of which 4 O are now 3.10 to 3.55 Å away), and lies 1.3 Å off the site. At a charge of +2, it has 3 O at 1.26 to 1.29 Å, where Zr had 7 O at 2.03 to 2.29 Å (of which 4 O are now 2.77 to 3.56 Å away), and lies 1.3 Å off the site, and one O atom has moved 1.3 Å off its site, and two O have formed a bond of 1.43 Å. At a charge of −2, it has 2 O at 1.29 Å, where Zr had 7 O at 2.03 to 2.29 Å (of which 5 O are now 2.71 to 3.78 Å away), and lies 1.7 Å off the site, and one O atom has moved 1.0 Å away from the defect's site. At a charge of +3, with one unpaired electron and 69% of the atoms' spin on one O, it has 3 O at 1.26 to 1.29 Å, where Zr had 7 O at 2.03 to 2.29 Å (of which 4 O are now 2.68 to 3.55 Å away), and lies 1.3 Å off the site, and one O atom has moved 1.4 Å off its site, and two O have formed a bond of 1.31 Å.", "The defect's own relaxation in DD-RSH-CAM gained 0.22 eV at +4, 0.21 eV at +3, 0.15 eV at +2, 0.15 eV at +1, 0.13 eV at 0, 0.12 eV at −1, 0.19 eV at −2, 0.13 eV at −3 and 0.09 eV at −4. With self-interaction taken out, the study in r²SCAN traps a hole 0.99 eV from the valence-band top, at a charge of +1. Methods can differ by half an eV or more on such a carrier, even on one structure.", "At a charge of +1 the defect can capture an electron from the conduction-band bottom, which frees 5.04 eV. The atoms then move, by 3.2 amu^½ Å in mass-weighted distance, and give 1.48 eV to phonons, so the emission peaks at 3.57 eV. Of that relaxation, 0.30 eV is the correction for the cell's size, mostly for the ions' polarisation beyond it. The motion and its forces are only those within the cell. By the forces that set off that motion, the phonons' mean energy is 55 meV, and so the Huang–Rhys factor is 27. That makes the band 0.67 eV wide at half its height in the cold, and 0.76 eV at 300 K. The two states' parabolas cross 2.2 eV up, which is the classical barrier to capture without light. Any error in DD-RSH-CAM's gap passes into these energies. Stiff modes rule the phonons' mean energy, so the Huang–Rhys factor is a lower bound. This hybrid's light, as it's calculated here, wasn't checked against measurement.", "The charges +2, +1 and −3 are stable by 0.09 eV at most, which is within this method's error, so they may not all be stable. In the study in r²SCAN, the last hole at a charge of +3 and +2 is bound hardly more deeply, if at all, than one that traps itself in the perfect crystal, which gains 0.58 eV with its self-interaction avoided. So it may belong or pass to the host, and those charges may not be stable. In the study in r²SCAN, the last electron at a charge of −4 is bound hardly more deeply, if at all, than one that traps itself in the perfect crystal, which gains 0.38 eV with its self-interaction avoided. So it may belong or pass to the host, and that charge may not be stable.", "The search can miss holes that are trapped on separate anions, and the hybrid was given a further start for them only where its notes say so, on one choice of atoms. So a state with several holes may lie lower than any here, by some tenths of an eV or more, which would move or add levels on the valence band's side.", "At a charge of +3 or +2, some of the holes are in a bond between the host's own O atoms. In DD-RSH-CAM the lowest such bond that we found in the perfect crystal, calculated likewise, has its own level (+2/0) 1.34 eV above the valence-band top. To move two of the defect's holes into one far away would cost 0.42 eV at +3 and 0.63 eV at +2.", "This C has no valence electron left to give once the defect's charge is 0, so at +2 the further holes are on the host's atoms."]}, "run_times": ["HSE06 single point, with a search for lower states, in our DFT code, 2 runs (96 atoms): 1,530 to 4,181 s each on 8 vCPUs (Intel Xeon).", "HSE06 relaxation, with a search for lower states, in our DFT code, 11 runs (96 atoms): 1,003 to 4,734 s each on 8 vCPUs (AMD EPYC, Intel Xeon).", "HSE06 band edges of the host in our DFT code (12 atoms): 17 s on 16 vCPUs (AMD EPYC).", "HSE06 relaxation of the host's own cell in our DFT code (12 atoms): 60 s on 8 vCPUs (Intel Xeon).", "HSE06 band edges of the host in our DFT code (12 atoms): 54 s on 8 vCPUs (Intel Xeon).", "DD-RSH-CAM single point, with a search for lower states, in our DFT code, 2 runs (96 atoms): 1,078 to 2,117 s each on 8 vCPUs (Intel Xeon).", "DD-RSH-CAM relaxation, with a search for lower states, in our DFT code, 11 runs (96 atoms): 1,832 to 11,726 s each on 8 vCPUs (AMD EPYC, Intel Xeon).", "DD-RSH-CAM band edges of the host in our DFT code (12 atoms): 31 s on 16 vCPUs (AMD EPYC).", "DD-RSH-CAM relaxation of the host's own cell in our DFT code (12 atoms): 119 s on 8 vCPUs (AMD EPYC).", "DD-RSH-CAM band edges of the host in our DFT code (12 atoms): 67 s on 8 vCPUs (AMD EPYC).", "HSE06 single point of a reference in our DFT code, 2 runs (2 to 4 atoms): 24 to 41 s each on 8 vCPUs (AMD EPYC).", "r²SCAN single point, with a search for lower states, in our DFT code, 8 runs (96 atoms): 81 to 384 s each on 8 vCPUs (AMD EPYC, Intel Xeon).", "r²SCAN single point of a reference in our DFT code, 2 runs (2 to 4 atoms): 4 to 8 s each on 8 vCPUs (AMD EPYC).", "G₀W₀ of the host in our DFT code (12 atoms): 27 s on 16 vCPUs (AMD EPYC).", "G₀W₀ of a doped supercell in our DFT code, 4 runs (96 atoms): 93 to 238 s each on 16 vCPUs (Intel Xeon)."]}